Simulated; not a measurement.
{"formula": "KLi3Pa4S12", "space_group": "Im-3", "property": "Bader charges", "method": {"name": "r²SCAN, with Bader's analysis of the density", "program": "our DFT code", "known_error": "In our tests on over 100 crystals, our DFT code's and VASP's mean charges of an element differed by 0.01 e in the median, and by about 0.3 e at most, in perchlorates, where our DFT code's match a calculation with all the electrons."}, "notes": ["A Bader charge is not an oxidation state: in a salt it's usually smaller, and in an alloy it also counts how the atoms share the space.", "Our own script averages the atoms' charges, and gives any maximum of the density on a bond between two like atoms of a non-metal or metalloid to those atoms.", "The values leave out spin–orbit coupling.", "The remaining notes are on the crystal's structure and ground state.", "Few compounds of Pa have been made, so a missing competing phase is likelier than usual.", "The gap in r²SCAN is typically 20 to 30% too narrow, by our tests.", "With spin–orbit coupling a gap in r²SCAN is usually too narrow, so it needn't be nearer the real one than the gap without."], "structure": {"cell": {"a": 9.914}, "sites": [["K", "2a", 0, 0, 0], ["Li", "6b", 0, 0.5, 0.5], ["Pa", "8c", 0.25, 0.25, 0.25], ["S", "24g", 0, 0.1787, 0.3067]], "relaxed_in": "r²SCAN", "starting_structure": "a calculated one from the Alexandria database"}, "values": {"mean_charges_e": {"K": 0.84, "Li": 0.92, "Pa": 2.37, "S": -1.09}, "mean_basin_volumes_Å3": {"K": 20.6, "Li": 4.4, "Pa": 18.8, "S": 31.5}}, "ground_state": {"method": "r²SCAN", "program": "our DFT code", "energy_above_hull_meV_per_atom": 54, "magnetic_order": "none"}, "run_times": {"this_property": ["Our DFT code, r²SCAN single point with Bader charges (20 atoms, 5×5×5 k-mesh): 81 s on 4 vCPUs (Intel Xeon)."]}}